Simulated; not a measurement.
{"guest": "W", "face": "RhAl(110)", "about": "W in place of Rh, from the face inwards. That bears on whether it gathers at the face of a growing film of RhAl, or is buried in it. The face was cut from the crystal with a = 2.99 Å, with Al and Rh outermost.", "method": "Plane-wave PAW DFT in VASP 6.6.1, with its usual datasets at 450 eV. rev-vdW-DF2 made the structures, from the proposals of the learned potential PET-MAD. RPBE, BEEF-vdW and r²SCAN+rVV10 are single points on those, with all lengths scaled to each one's own lattice. The face is an ideal one, in a small cell with no other defect, and energies are electronic unless they say otherwise. The slab is Al36Rh36, 10.7 Å thick with its lowest 24 atoms held, in a cell of 0.76 nm² by 24.1 Å. Its k-mesh is 3×3 for structures and 4×4 shifted for energies, which are extrapolated from a Gaussian smearing of 0.2 eV, and have a dipole correction. The slab's runs have no spin, and each state was tested for a magnet from one start in rev-vdW-DF2. Against rev-vdW-DF2's, lengths are +1.1% in RPBE, +0.7% in BEEF-vdW, -0.5% in r²SCAN+rVV10. The guest is counted from solid W, and the atom that it replaces from solid Rh, which needn't be in equilibrium with this compound.", "search": "One Rh atom was replaced in each of 3 of its planes. At each site, PET-MAD relaxed 32 starts up to 1.5 Å off the site, and DFT the lowest one or two that stayed within 2.4 Å of it and left the other atoms on theirs. Any structure in which whole planes of the film had slid was set aside, even if lower, since these values are for the unfaulted film. The guest may be lower between the atoms, on top of the face, or where a neighbour has filled the site, none of which is sought here, and nor is any barrier.", "known_errors": ["Our check against measurements, mostly quoted ones, had only lone atoms in pure metals, with no halogen and only two on a lattice site. It added the interstitials' zero-point energies. For the deepest H's energy against the enthalpy of solution in the bulk, in 14 cases (H), rev-vdW-DF2 was off by a mean 0.11 eV (24% of their mean size), and by 21% in the changes between them, which met our mark. The first figure is 42% in RPBE, 52% in BEEF-vdW and 23% in r²SCAN+rVV10. For the face's state against the deepest, beside the enthalpy of segregation, in 15 cases (C, S, Si and H), rev-vdW-DF2 was off by a mean 0.29 eV (23% of their mean size), and by 56% in the changes between them, which missed our mark. The first figure is 25% in RPBE, 25% in BEEF-vdW and 30% in r²SCAN+rVV10. Those on a lattice site were off by 0.70 eV (50%) and 0.75 eV (79%), against measurements that we had marked beforehand as weak.", "In random samples, the differences between a case's states and tops moved by a mean 0.01 eV (1% of their mean size) and at most 0.10 eV, in 174 cases, with two more k-points each way in rev-vdW-DF2. Lone atoms' formation energies then moved by a mean 0.01 eV (1% of their mean size) and at most 0.14 eV, in 171 cases. The Bader charges' grid wasn't tested.", "Our DFT code, a second code with its own datasets, differed on the energies between states and tops by a mean 0.02 eV (1% of their mean size) and at most 0.14 eV, in 122 cases, and in r²SCAN+rVV10 by a mean 0.02 eV (1% of their mean size) and at most 0.15 eV, in 122 cases. It didn't repeat the formation energies.", "On lattice sites, a larger slab moved those differences in rev-vdW-DF2 by a mean 0.11 eV (13% of their mean size) and at most 0.53 eV, in 18 cases, and the formation energies by a mean 0.09 eV (5% of their mean size) and at most 0.59 eV, in 20 cases.", "Between the atoms, a larger slab moved those differences in rev-vdW-DF2 by a mean 0.08 eV (4% of their mean size) and at most 0.37 eV, in 9 cases, and the formation energies by a mean 0.05 eV (4% of their mean size) and at most 0.20 eV, in 9 cases.", "With three times the starts, on the same potential, 1 of 119 states and 1 of 15 tops were new or over 0.05 eV lower."], "sites": [{"site_under_the_outermost_atoms_Å": 0.2, "the_guest_lies": "in the site", "formation_energy_eV": {"rev-vdW-DF2": 3.55, "RPBE": 3.54, "BEEF-vdW": 3.62, "r²SCAN+rVV10": 3.75, "range": "0.21 eV, 6% of their mean size", "signs": "agree"}, "energy_over_that_at_4.3_Å_eV": {"rev-vdW-DF2": 0.08, "RPBE": 0.15, "BEEF-vdW": 0.24, "r²SCAN+rVV10": 0.03, "range": "0.21 eV, 168% of their mean size", "signs": "too near zero to tell"}, "in_rev-vdW-DF2": {"move_off_the_site_Å": 0.2, "height_over_the_clean_face's_outermost_atoms_Å": 0.01, "nearest_neighbours_Å": {"Al": [2.65, 2.66, 2.66, 2.66, 2.68, 2.68], "Rh": [2.89, 2.9, 3.07, 3.08]}, "bader_charge_e": -1.2, "largest_move_of_a_film_atom_Å": 0.1, "it_and_its_neighbours_Å": "W 0.00 0.00 0.01; Al 1.55 2.15 0.05; Al -1.55 -2.16 0.05; Al -2.58 0.67 0.05; Al 2.57 -0.69 0.05; Al -0.50 1.39 -2.22; Al 0.49 -1.40 -2.22; Rh -0.97 2.71 -0.19; Rh 0.97 -2.73 -0.19; Rh 1.97 0.69 -2.25; Rh -1.97 -0.70 -2.25"}}, {"site_under_the_outermost_atoms_Å": 2.3, "the_guest_lies": "in the site", "formation_energy_eV": {"rev-vdW-DF2": 3.57, "RPBE": 3.57, "BEEF-vdW": 3.62, "r²SCAN+rVV10": 3.87, "range": "0.30 eV, 8% of their mean size", "signs": "agree"}, "energy_over_that_at_4.3_Å_eV": {"rev-vdW-DF2": 0.11, "RPBE": 0.18, "BEEF-vdW": 0.24, "r²SCAN+rVV10": 0.15, "range": "0.13 eV, 76% of their mean size", "signs": "agree"}, "in_rev-vdW-DF2": {"move_off_the_site_Å": 0.33, "height_over_the_clean_face's_outermost_atoms_Å": -1.93, "nearest_neighbours_Å": {"Rh": [2.64, 2.66, 3.01, 3.01, 3.18, 3.18], "Al": [2.67, 2.67, 2.69, 2.69, 2.74, 2.74, 2.77, 2.77]}, "bader_charge_e": -0.83, "largest_move_of_a_film_atom_Å": 0.3, "it_and_its_neighbours_Å": "W 0.00 0.00 -1.93; Rh -1.91 -0.67 -0.24; Rh 1.93 0.68 -0.24; Al -1.50 -2.19 -2.22; Al 1.51 2.19 -2.22; Al -2.56 0.76 -2.22; Al 2.57 -0.75 -2.22; Al 0.57 -1.56 0.24; Al -0.55 1.57 0.25; Al 0.50 -1.39 -4.27; Al -0.49 1.39 -4.27; Rh 1.02 -2.82 -2.24; Rh -1.00 2.82 -2.24; Rh -1.97 -0.70 -4.32; Rh 1.98 0.70 -4.32"}}, {"site_under_the_outermost_atoms_Å": 4.3, "the_guest_lies": "in the site", "formation_energy_eV": {"rev-vdW-DF2": 3.47, "RPBE": 3.39, "BEEF-vdW": 3.38, "r²SCAN+rVV10": 3.72, "range": "0.34 eV, 10% of their mean size", "signs": "agree"}, "in_rev-vdW-DF2": {"move_off_the_site_Å": 0.05, "height_over_the_clean_face's_outermost_atoms_Å": -4.29, "nearest_neighbours_Å": {"Al": [2.61, 2.61, 2.61, 2.61, 2.62, 2.62, 2.63, 2.63], "Rh": [2.99, 2.99, 3.01, 3.01, 3.05, 3.05]}, "bader_charge_e": -1.88, "largest_move_of_a_film_atom_Å": 0.06, "it_and_its_neighbours_Å": "W 0.00 0.00 -4.29; Al 1.51 2.13 -4.30; Al -1.51 -2.13 -4.30; Al -2.51 0.71 -4.30; Al 2.51 -0.71 -4.30; Al -0.50 1.41 -6.44; Al 0.50 -1.41 -6.44; Al 0.50 -1.41 -2.13; Al -0.50 1.41 -2.13; Rh -2.03 -0.72 -2.21; Rh 2.03 0.72 -2.21; Rh -1.00 2.83 -4.32; Rh 1.00 -2.83 -4.32; Rh 2.02 0.72 -6.45; Rh -2.02 -0.72 -6.45"}}], "run_times": ["rev-vdW-DF2 single points on a crystal at several volumes in VASP, 3 runs (1 to 2 atoms): 361 to 419 s each on 16 vCPUs (AMD EPYC).", "RPBE single points on a crystal at several volumes in VASP, 3 runs (1 to 2 atoms): 21 to 28 s each on 16 vCPUs (AMD EPYC, Intel Xeon).", "BEEF-vdW single points on a crystal at several volumes in VASP, 3 runs (1 to 2 atoms): 228 to 402 s each on 16 vCPUs (AMD EPYC, Intel Xeon).", "r²SCAN+rVV10 single points on a crystal at several volumes in VASP, 3 runs (1 to 2 atoms): 82 to 111 s each on 16 vCPUs (AMD EPYC).", "a search with the learned potential PET-MAD, 4 runs (72 atoms): 42 to 59 s each on 16 vCPUs (AMD EPYC, Intel Xeon).", "rev-vdW-DF2 relaxation of a slab in VASP, with the learned potential PET-MAD choosing the steps, 5 runs (72 atoms): 937 to 1,335 s each on 16 vCPUs (AMD EPYC, Intel Xeon).", "rev-vdW-DF2 single point on a slab in VASP, with Bader's charges by critic2, 4 runs (72 atoms): 408 to 728 s each on 16 vCPUs (AMD EPYC, Intel Xeon).", "RPBE, BEEF-vdW and r²SCAN+rVV10 single points on a slab in VASP, 4 runs (72 atoms): 3,162 to 3,376 s each on 16 vCPUs (AMD EPYC, Intel Xeon).", "rev-vdW-DF2 test for spin in VASP, 4 runs (72 atoms): 4,485 to 9,857 s each on 16 vCPUs (AMD EPYC)."]}